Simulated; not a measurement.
{"formula": "Sr2Pd6In", "space_group": "C2/m", "property": "optical response and colour of a metal", "method": {"name": "r²SCAN", "program": "dft", "known_error": "In our tests on 21 metals, its reflectance near 633 nm missed the measured one by 4 percentage points in the median, but by 19 to 28 in copper, TiN and AuAl₂, and in an earlier test by 38 in VN."}, "notes": ["The spectrum is that of independent particles, without local fields or spin–orbit coupling. The free electrons' damping isn't calculated, but taken as 0.1 eV. The transitions between bands are smeared by 0.1 eV, and their lifetimes, which would smooth peaks and dips, are left out.", "A reflectance is a flat surface's at normal incidence, and the colour is that of its mirror reflection in daylight. They and ε are means over polarisations. The film is free-standing and has that mean ε, and the sunlight is AM1.5G. The sphere is far smaller than the wavelength, and a value for a range is a mean over photon energy.", "The lowest plasmon is taken as the first energy at which ε₁ rises through zero with an ε₂ under 2, or under 5 if that zero is sharp."], "structure": {"cell": {"a": 10.022, "b": 5.816, "c": 6.441, "beta": 104.36}, "sites": [["Sr", "4i", 0.3601, 0, 0.171], ["Pd", "4i", 0.1159, 0, 0.6718], ["Pd", "8j", 0.1395, 0.2608, 0.326], ["In", "2a", 0, 0, 0]], "relaxed_in": "r²SCAN", "starting_structure": "a calculated one from the Alexandria database"}, "values": {"unscreened_plasma_energy_of_free_electrons_eV": 3.33, "least_unscreened_plasma_energy_over_polarisations_eV": 3.08, "polarisation_of_plasmon_and_onset": "in the direction in which the crystal conducts best", "lowest_plasmon_eV": null, "interband_onset_eV": null, "reflectance_percent": {"450 nm": 52, "550 nm": 52, "633 nm": 54, "650 nm": 54}, "permittivity_at_633_nm": {"ε1": -2.8, "ε2": 16}, "interband_ε2": {"0.5 eV": 46, "0.75 eV": 51, "1 eV": 32, "1.25 eV": 27, "1.5 eV": 24, "2 eV": 16, "3 eV": 8.9, "5 eV": 5.3}, "plasmonic_quality_−ε1/ε2_at_633_nm": 0.17, "colour_CIELAB": {"L*": 78, "a*": 1, "b*": 1, "C*": 2}, "sunlight_absorbed_by_an_opaque_piece_percent": 43, "daylight_through_a_10_nm_film_percent": 29, "width_of_hyperbolic_range_eV": 0.0, "absorption_of_a_small_sphere_in_water_um2_per_um3": {"400 to 700 nm": 21, "700 to 1350 nm": 5.8}, "mean_interband_ε2_from_800_to_2500_nm": 36}, "ground_state": {"method": "r²SCAN", "program": "dft", "energy_above_hull_meV_per_atom": 61, "magnetic_order": "none"}, "notes_on_the_results": {"notes": ["The free electrons' plasma energy is 3.33 eV (3.8 at 37° from a, 3.1 along b and 3.1 at 23° from c). The plasmon is given for light polarised in the direction in which the crystal conducts best. That polarisation's ε₁ first rises through zero at 6.97 eV, but with an ε₂ of 2.0 that is too damped to count as a plasmon. With such a loss a zero counts only if its width is under a fifth of its energy, and this one's width is 2.75 eV. That polarisation has no plasmon up to 24 eV.", "Up to 8 eV, the mean ε₂ of the transitions between bands has a local peak of 52 at 0.7 eV. For light polarised in the direction in which the crystal conducts best, the ε₂ of the transitions between bands is already over 1 at 0.3 eV, the lowest energy that is looked at, so no onset is given.", "The absorption of a small sphere of it in water has no strong, clear peak between 0.5 and 5 eV, but rises to 88 μm² per μm³ by 5 eV. The sphere's plasmon needs ε₁ near −3.5 and a small ε₂.", "From 0.38 eV to 1.50 eV, ε₁ is negative for one polarisation and positive for another, and that is the widest of several such stretches. But to count as hyperbolic it has to be larger in size than ε₂ in both, and no such range is 0.05 eV wide. Within that stretch it comes nearest at 0.45 eV, where ε is −25 + 70i at 35° from a and 20 + 55i at 21° from c."]}, "run_times": {"this_property": ["r²SCAN single point with independent-particle optics (9 atoms, 384 k-points, 165 bands, k·p interpolation between the k-points): 89 s on 16 vCPUs (AMD EPYC)."]}}